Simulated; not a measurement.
{"step": "CH3CH2CH2CH3* → CH3CH2CH2CH2* + H*", "face": "CsCl-type RuSi(110)", "about": "Part of a network of reactions for the thermal atomic layer deposition of RuSi on itself. The slab was cut from the crystal at rev-vdW-DF2's lattice (a = 2.931 Å), and is 6.3 Å thick, with its lowest 50% of atoms held and Ru and Si outermost. In rev-vdW-DF2 it had the lowest surface energy of 8 endings of 5 low-index faces that aren't polar, each in its smallest cell, at chemical potentials midway between those of the film's equilibria with its two neighbouring solids. In rev-vdW-DF2's tests of this slab with Cl, CO and an adatom, a finer k-mesh than the energies' moved an energy of adsorption by up to 0.03 eV (1.5%), a wider cell (where the site was the same) by 0.02 eV (1.1%), and more held layers by 0.04 eV (2.2%), where the percentages are of those energies' mean size. The film is taken to be this form of the crystal, though it may grow in another, or be amorphous.", "method": "Plane-wave PAW DFT in our DFT code. rev-vdW-DF2 made the structures and vibrations, from starts that learned potentials proposed, and r²SCAN+rVV10, optB88-vdW and RPBE are single points on those structures. optB88-vdW is close kin to rev-vdW-DF2, so their agreement shows little, and RPBE has no dispersion, so it binds large fragments too weakly. A star marks what is adsorbed. Each fragment is alone in its cell on a clean face, where a film that grows is crowded and rough. Energies are electronic, with no zero-point energy unless they say so. The slab is Ru32Si32, with its lowest 32 atoms held, in a cell of 0.97 nm² by 25 Å, with a dipole correction. Its k-mesh is 2×2 shifted for structures and 3×3 for energies, which are extrapolated from a Gaussian smearing of 0.2 eV. Each energy had a search for lower electronic states. rev-vdW-DF2's also tested for a magnet, and the other methods have spin only where it found one. Wavenumbers are with the slab held still, so by the reduced mass the stretch of a bond to one of its atoms is too low, by up to about half where that atom is much the lighter. Reactants and products are each at their lowest found, and apart, from runs that aren't among those timed here. Free molecules and solids were relaxed in rev-vdW-DF2 too, in cells and meshes of their own, and each method has one cutoff for them and the slab. Atoms count as bonded within 1.22 times the sum of their covalent radii plus 0.1 Å, and hollows of different stacking aren't told apart.", "search": "The learned potential PET-MAD began 18 scans and 40 guesses with the bonds half made, and refined the lowest, which it also tried at 24 other places. Another learned potential climbed from 32 copies of the lowest tops. DFT tried 4 of the lowest paths, and a lower one may exist. Moves between sites and conformers are taken to be faster than the step. One calculator jumped between all these structures, which is the likely cause of any warning on its trajectory's energy.", "known_errors": ["Against 15 barriers of small molecules on Ru, Rh, Ir and NiAl, derived from measurements (three are those of functionals that match molecular beams, one of them RPBE), the mean absolute error was 0.41 eV (46% of the mean size) in rev-vdW-DF2, 0.50 (55%) in r²SCAN+rVV10, 0.35 (39%) in optB88-vdW and 0.16 (18%) in RPBE. On average rev-vdW-DF2 put the 7 from the gas 0.56 eV (77%) too low, the 5 splittings on the surface 0.29 eV (31%) too low and the 3 recombinations 0.28 eV (22%) too high. In rev-vdW-DF2, 29 differences between them of over 0.2 eV (0.87 on average) were 58% off, and 86% had the right sign. So rev-vdW-DF2 missed our pass mark (0.2 eV and 25%, with differences under 50% off and 85% right in sign). RPBE met it. Trends between faces are barely tested. No measured case had a halogen, a precursor or a large ligand, or was on Mo or a silicide.", "A random 162 steps were searched again on PET-MAD alone, about three times as hard and from another seed. In rev-vdW-DF2 its top was over 0.1 eV lower (about 14% of a typical barrier) in 24, and that much higher in 11. Only 10 of the lower ones were converged saddles that lead to the products, and those were at most 0.5 eV lower.", "As a test of the program alone, VASP made r²SCAN+rVV10 single points on the same structures for 1099 steps of smaller fragments without spin. Its barriers differed from our DFT code's by a mean 0.004 eV (0.6% of their mean size), and by at most 0.03."], "outcome": "The top is a saddle that was converged on DFT's forces, with a negative curvature along its mode. DFT relaxations from its two sides gave the structures before and after it. Those could stop at 0.05 eV/Å, so either may be a shelf and no true minimum.", "top_above_the_reactants_eV": {"rev-vdW-DF2": 1.03, "r²SCAN+rVV10": 1.08, "optB88-vdW": 1.14, "RPBE": 1.28, "range": "0.25 eV, 22% of their mean size (0.11 eV without RPBE)"}, "top_above_the_free_molecule_eV": {"rev-vdW-DF2": 0.57, "r²SCAN+rVV10": 0.53, "optB88-vdW": 0.61, "RPBE": 1.61, "range": "1.08 eV, 130% of their mean size (0.08 eV without RPBE)", "signs": "agree"}, "reaction_energy_eV": {"rev-vdW-DF2": 0.52, "r²SCAN+rVV10": 0.56, "optB88-vdW": 0.59, "RPBE": 0.81, "range": "0.29 eV, 47% of their mean size (0.07 eV without RPBE)", "signs": "agree"}, "rates": {"about": "By transition-state theory, at kT/h over the highest in free energy of the top and the two sides, with no tunnelling, diffusion or count of equivalent paths. Where two fragments meet, a constant is per site, and is to be multiplied by both coverages. The adsorbate's atoms vibrate harmonically on a rigid slab, with imaginary modes and those under 50 cm⁻¹ raised to that, which understates the entropy of what is loosely bound.", "°C": [200, 300, 400], "forward": {"rev-vdW-DF2_zero_point_change_to_the_top_eV": -0.12, "rev-vdW-DF2_prefactor_over_the_top_at_300_°C_per_s": "6.9e+11", "log10_rate_constant_per_s": {"rev-vdW-DF2": [2.1, 3.8, 5.0], "r²SCAN+rVV10": [1.6, 3.4, 4.7], "optB88-vdW": [1.0, 2.9, 4.2], "RPBE": [-0.6, 1.6, 3.2], "range": [2.7, 2.2, 1.8], "range_without_RPBE": [1.1, 0.9, 0.8]}}, "backward": {"rev-vdW-DF2_zero_point_change_to_the_top_eV": 0.01, "rev-vdW-DF2_prefactor_over_the_top_at_300_°C_per_s": "4.9e+12", "log10_rate_constant_per_s": {"rev-vdW-DF2": [7.1, 8.1, 8.8], "r²SCAN+rVV10": [7.0, 8.0, 8.7], "optB88-vdW": [6.8, 7.8, 8.6], "RPBE": [7.6, 8.5, 9.1], "range": [0.8, 0.7, 0.5], "range_without_RPBE": [0.3, 0.3, 0.2]}}, "from_the_gas": {"about": "Of an ideal gas that is trapped at every collision, and then either leaves or takes this step, on 15 sites a nm².", "collisions_per_site_and_s_at_10_Pa": [11000.0, 9600.0, 8900.0], "log10_chance_per_collision": {"rev-vdW-DF2": [-9.1, -8.1, -7.4], "r²SCAN+rVV10": [-8.6, -7.8, -7.1], "optB88-vdW": [-9.5, -8.5, -7.7], "RPBE": [-20.1, -17.3, -15.2], "range": [11.5, 9.5, 8.1], "range_without_RPBE": [0.9, 0.7, 0.6]}}}, "in_rev-vdW-DF2": {"apart": {"CH3CH2CH2CH3*": "no bond to the slab", "CH3CH2CH2CH2*": "C to 1 Ru", "H*": "H to 1 Ru"}, "along_the_path": {"before": {"eV_against_the_top_on_the_structures_mesh": -1.0, "parting_C11–H12_Å": 1.12, "bonded": "no bond to the slab"}, "top": {"eV_against_the_top_on_the_structures_mesh": 0.0, "parting_C11–H12_Å": 1.77, "bonded": "C to 1 Ru; H to 1 Ru"}, "after": {"eV_against_the_top_on_the_structures_mesh": -0.06, "parting_C11–H12_Å": 2.2, "bonded": "C to 1 Ru; H to 1 Ru and 1 Si"}}, "at_the_top": {"bonds_to_the_slab_Å": {"C11–Ru(s)": [2.31], "H12–Ru(s)": [1.65]}, "own_bonds_Å": {"C1–C5": 1.52, "C5–C8": 1.52, "C8–C11": 1.52}, "bader_charge_e": -0.22, "bader_charges_e": {"C1": 0.03, "C5": 0.04, "C8": 0.05, "C11": -0.14}, "work_function_eV": {"clean": 5.14, "with_it": 4.5}, "d_band_centre_of_the_bonded_atoms_when_clean_eV": -1.33, "largest_move_of_a_slab_atom_Å": 0.19, "wavenumbers_cm-1": "562i 20 65 104 128 158 210 254 260 383 426 467 689 746 836 867 981 1006 1028 1059 1127 1167 1202 1236 1272 1333 1356 1363 1411 1422 1443 1445 1842 2608 2870 2909 2932 2936 2952 2994 3008 3011", "structure_Å": "C1 0.00 0.00 3.82; H2 0.24 0.14 4.88; H3 0.74 -0.70 3.39; H4 -0.99 -0.48 3.76; C5 0.02 1.33 3.07; H6 -0.76 2.01 3.45; H7 -0.28 1.12 2.00; C8 1.38 2.01 3.07; H9 2.14 1.31 2.68; H10 1.66 2.20 4.13; C11 1.47 3.34 2.34; H12 0.09 3.37 1.23; H13 0.81 4.09 2.80; H14 2.49 3.76 2.40; Ru(s) 1.23 3.30 0.04"}}, "notes": ["In RPBE the reactant lies above the free molecule at this structure, so that method's rates here mean little.", "No barrier was sought between the gas and its adsorbed state."], "run_times": ["a search for a fragment's poses with the learned potential PET-MAD (78 atoms): 458 s on 16 vCPUs (AMD EPYC).", "a search for a step's saddles with the learned potential PET-MAD (78 atoms): 708 s on 16 vCPUs (AMD EPYC).", "rev-vdW-DF2 search for a saddle and its ends in our DFT code, with the learned potential PET-MAD choosing the steps, 2 runs (78 atoms): 423 to 507 s each on 16 vCPUs (AMD EPYC).", "rev-vdW-DF2 relaxation of a slab in our DFT code (64 atoms): 22 s on 16 vCPUs (AMD EPYC).", "rev-vdW-DF2 single point on a slab in our DFT code, with a search for lower electronic states, 3 runs (64 to 78 atoms): 13 to 306 s each on 16 vCPUs (AMD EPYC).", "r²SCAN+rVV10 single point on a slab in our DFT code, with a search for lower electronic states, 2 runs (64 to 78 atoms): 79 to 161 s each on 16 vCPUs (AMD EPYC).", "optB88-vdW single point on a slab in our DFT code, with a search for lower electronic states, 2 runs (64 to 78 atoms): 22 to 61 s each on 16 vCPUs (AMD EPYC).", "RPBE single point on a slab in our DFT code, with a search for lower electronic states, 2 runs (64 to 78 atoms): 19 to 44 s each on 16 vCPUs (AMD EPYC).", "searches for saddles and their ends with a learned potential, and not DFT (78 atoms): 10 s on one shared H100.", "rev-vdW-DF2 force constants of an adsorbate by finite differences in our DFT code, 3 runs (78 atoms): 272 to 526 s each on 16 vCPUs (AMD EPYC)."]}